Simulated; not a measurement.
{"material": "R-3m PdCoO₂(0001) on Fm-3m HfB₁₂(110)", "family": "joints between two conductors", "design": {"substrate": "HfB12", "film": "PdCoO2", "fit": 1}, "method": "One abrupt interface between two stoichiometric slabs in vacuum, at 0 K, with the film strained to the substrate. Indices are on the axes of each space group's standard setting. Each crystal was relaxed beforehand in r²SCAN+rVV10 in VASP. The learned potential PET-MAD ranked its faces and endings, and with D3 chose the arrangement, and but for magnetic metals and some other magnets set the film's thinning and inner displacements and each slab's far face, which DFT holds as they are. r²SCAN+rVV10 in our DFT code (PAW, 480 eV, dipole correction) relaxed up to 6 Å on each side of the interface, and the same atoms of each slab alone, for up to three pairs of endings. The values are those of the pair with the highest work of separation less the cost of its two cuts, which is the potential's less what the bare slabs gain in DFT.", "check_against_measurements": {"summary": "The works were compared with published values for 30 pairs. The 6 pairs of solid elements, whose values rest on estimated surface energies, were 0.27 J/m² off (root mean square), but the 24 of a metal on a carbide, nitride or boride, mostly measured as liquid drops and then raised by 28% (the median by which the solid metals' calculated surface energies exceed their liquids' measured surface tensions), were 1.3 J/m² too high on average, and their differences hardly beat predicting none (1.15 against 1.26 J/m²). The work functions of 41 faces, nearly all of elements, were 0.31 eV off, and 0.11 eV too low on average. Works between other compounds, and the distance, are unchecked. About a fifth of the library was added after this comparison: most of its magnets, ordered alloys and semimetals, every crystal of over 24 atoms, and those with Pr, Nd or a noble gas.", "properties": {"work of separation": {"bar": "missed, with an error in a change of 1.18 J/m², against a bar of 0.45 and 1.44 for predicting no change", "least_change_taken_as_resolved": "1.45 J/m²"}, "contact potential": {"bar": "missed, with an error in a change of 0.41 eV, against a bar of 0.30 and 0.82 for predicting no change", "least_change_taken_as_resolved": "0.45 eV"}}}, "warnings": ["Nothing tests how far the two crystals would react in time, or whether this interface could be grown. Other faces, endings or oxygen contents can give very different values."], "substrate": {"formula": "HfB12", "space_group": "Fm-3m", "lattice_lengths_A": [7.364, 7.364, 7.364], "face": "(110)", "cells_in_the_ending": 1, "outer_planes_before_relaxing": "HfB₂, B₅ at 0.9 Å, B₅ at 1.7 Å, HfB₂ at 2.6 Å", "on_the_relaxed_bare_face": "each element's outermost atom lies at a depth of 0.0 Å for B and 0.0 Å for Hf", "bare_work_function_eV": 4.45}, "film": {"formula": "PdCoO2", "space_group": "R-3m", "lattice_lengths_A": [2.817, 2.817, 17.74], "face": "(0001)", "cells_in_the_ending": 1, "outer_planes_before_relaxing": "Pd, O at 2.0 Å, Co at 3.0 Å", "on_the_relaxed_bare_face": "each element's outermost atom lies at a depth of 0.0 Å for Pd, 2.0 Å for O and 3.0 Å for Co", "note": "The lattice lengths are the unstrained crystal's, and the bare levels the strained film's.", "bare_work_function_eV": 4.46}, "fit": "11 cells of PdCoO₂(0001) on 2 of HfB₁₂(110), with [41-50] along [001], in 76.7 Å² and 192 atoms; the film is strained by +4.0% and −2.5% in the plane and −0.1% along its normal", "values": {"work_of_separation_J_per_m2": 5.19, "shortest_distance_across_A": 2.03, "contact_potential_eV": 0.01}, "standard_errors": {"work_of_separation_J_per_m2": 0.02, "contact_potential_eV": 0.36, "shortest_distance_across_A": 0.05}, "definitions": {"work_of_separation_J_per_m2": "The energy to part the interface into two relaxed slabs, with the film still strained.", "shortest_distance_across_A": "The shortest distance between an atom of the substrate and one of the film.", "contact_potential_eV": "The film's work function less the substrate's, on the bare faces that join.", "standard_errors": "Rough allowances for tied endings, a field in a slab, charge in r²SCAN's bands or a semimetal's gap on the k-mesh. They aren't statistical, and leave out the method's own error."}, "search": ["the learned potential PET-MAD, with D3's dispersion, relaxed 48 placings of 6 pairs of endings, and has a work of separation of 5.07 J/m² for this one", "HfB₁₂ ends, before relaxing and in one cell of its face, in HfB₂, B₅ at 0.9 Å, B₅ at 1.7 Å, HfB₂ at 2.6 Å", "PdCoO₂ ends, before relaxing and in one cell of its face, in Pd, O at 2.0 Å, Co at 3.0 Å"], "other_endings": ["in the same DFT with HfB₁₂ ending in B₅, HfB₂ at 0.9 Å, B₅ at 1.8 Å, B₅ at 2.6 Å, which ranks 0.14 J/m² behind: contact potential −0.71 eV and work of separation 5.22 J/m², with a bare work function of 5.18 eV for HfB₁₂ and Pd–B nearest across (its joined cell's furthest atom, of B, moved 0.63 Å; less sure, for a rearranged bare slab)", "in the same DFT with HfB₁₂ ending in B₅, B₅ at 0.9 Å, HfB₂ at 1.8 Å, B₅ at 2.6 Å, which ranks 0.53 J/m² behind: contact potential −0.76 eV and work of separation 4.61 J/m², with a bare work function of 5.23 eV for HfB₁₂ and Pd–B nearest across (its joined cell's furthest atom, of Pd, moved 0.65 Å)", "another pair of endings ties with the first, in this ranking or in the potential's alone, so its values could have come first"], "bonding": "shortest distance across 2.03 Å (Pd–B, the film's atom first); contacts within 1.17 times their covalent radii and 0.7 Å of both atoms' shortest: Pd–B 24.8 per nm² at 2.03–2.60 Å, Pd–Hf 5.2 per nm² at 2.36–2.73 Å", "structure": {"cell_A": [[0.0, 7.364, 0.0], [-10.414, 0.0, 0.0], [0.0, 0.0, 33.6]], "symbols": "B B B B B B B B B B Hf B B B B B B B B B B B B Hf B B B B B B B B B B B B Hf B B B B B B B B B B B B Hf B B B B B B B B B B B B Hf B B B B B B B B B B B B Hf B B B B B B B B B B B B Hf B B B B B B B B B B B B Hf B B O Co O Pd O Co O Pd O Co O Pd O Co O Pd O Co O Pd O Co O Pd O Co O Pd O Co O Pd O Co O Pd O Co O Pd O Co O Pd O Co O Pd O Co O Pd O Co O Pd O Co O Pd O Co O Pd O Co O Pd O Co O Pd O Co O Pd O Co O Pd O Co O Pd O Co O Pd", "substrate_atoms": 104, "positions_from_the_learned_potential_A": [[-3.04, 7.36, 6.55], [-0.62, 2.18, 6.59], [-4.24, 4.52, 6.54], [-0.6, 5.2, 6.58], [-4.25, 2.85, 6.55], [-1.65, 0.95, 6.95], [-3.41, 5.88, 7.22], [-1.65, 6.42, 6.94], [-3.42, 1.47, 7.22], [-5.59, 3.69, 7.29], [-2.58, 3.68, 8.35], [-0.73, 7.36, 8.09], [-4.24, 7.36, 7.91], [-5.31, 3.68, 8.98], [-3.46, 6.09, 8.98], [-1.7, 1.24, 8.91], [-3.46, 1.27, 8.98], [-1.71, 6.12, 8.91], [-4.33, 4.92, 9.82], [-0.89, 2.39, 9.84], [-4.33, 2.44, 9.82], [-0.89, 4.97, 9.84], [-2.6, 7.36, 9.83], [-5.21, 0.0, 10.71], [-3.44, 3.68, 10.71], [-1.77, 3.68, 10.71], [-2.57, 0.0, 11.52], [-0.92, 2.45, 11.63], [-4.34, 4.9, 11.61], [-0.91, 4.91, 11.62], [-4.34, 2.46, 11.61], [-1.74, 1.28, 12.5], [-3.46, 6.08, 12.37], [-1.73, 6.09, 12.46], [-3.46, 1.27, 12.39], [-5.23, 3.68, 12.58], [-2.69, 3.72, 13.14], [-0.76, 0.0, 13.16], [-4.28, 7.34, 13.21], [-5.3, 3.66, 14.32], [-3.36, 6.06, 14.12], [-1.59, 1.0, 14.31], [-3.36, 1.23, 14.13], [-1.6, 6.32, 14.25], [-4.21, 4.96, 15.12], [-0.69, 2.19, 15.26], [-4.26, 2.31, 15.07], [-0.7, 5.14, 15.13], [-2.69, 7.31, 15.17], [-5.1, 7.32, 15.47], [-3.23, 3.54, 15.6], [-1.57, 3.69, 15.44], [-8.24, 7.36, 6.55], [-5.83, 2.18, 6.59], [-9.45, 4.52, 6.54], [-5.81, 5.2, 6.58], [-9.46, 2.85, 6.55], [-6.86, 0.95, 6.95], [-8.62, 5.88, 7.22], [-6.86, 6.42, 6.94], [-8.63, 1.47, 7.22], [-0.38, 3.69, 7.29], [-7.79, 3.68, 8.35], [-5.94, 7.36, 8.09], [-9.45, 7.36, 7.91], [-0.1, 3.68, 8.98], [-8.67, 6.09, 8.98], [-6.91, 1.24, 8.91], [-8.67, 1.27, 8.98], [-6.91, 6.12, 8.91], [-9.54, 4.92, 9.82], [-6.1, 2.39, 9.84], [-9.54, 2.44, 9.82], [-6.1, 4.97, 9.84], [-7.81, 7.36, 9.83], [0.0, 0.0, 10.71], [-8.65, 3.68, 10.71], [-6.98, 3.68, 10.71], [-7.76, 0.01, 11.5], [-6.11, 2.47, 11.63], [-9.56, 4.9, 11.6], [-6.11, 4.9, 11.63], [-9.56, 2.46, 11.6], [-6.93, 1.29, 12.45], [-8.68, 6.11, 12.34], [-6.94, 6.09, 12.44], [-8.67, 1.27, 12.35], [-0.06, 3.68, 12.56], [-8.02, 3.69, 13.19], [-5.96, 0.01, 13.14], [-9.49, 0.0, 13.17], [-0.14, 3.66, 14.3], [-8.54, 6.09, 14.08], [-6.81, 1.09, 14.23], [-8.56, 1.28, 14.09], [-6.8, 6.28, 14.2], [-9.42, 4.98, 15.02], [-5.92, 2.22, 15.23], [-9.44, 2.39, 15.01], [-5.91, 5.14, 15.15], [-7.8, 0.01, 15.11], [-10.13, 7.3, 15.46], [-8.41, 3.68, 15.73], [-6.78, 3.68, 15.28], [-0.46, 1.73, 27.06], [-9.62, 2.83, 26.19], [-8.37, 3.92, 25.22], [-8.36, 3.93, 23.25], [-8.36, 3.92, 21.25], [-0.47, 1.69, 20.34], [-9.63, 2.74, 19.33], [-9.57, 2.5, 17.18], [-2.36, 3.74, 27.06], [-1.1, 4.84, 26.19], [-10.26, 5.93, 25.22], [-10.25, 5.94, 23.25], [-10.24, 5.92, 21.27], [-2.37, 3.7, 20.3], [-1.11, 4.81, 19.37], [-1.1, 4.96, 17.25], [-1.41, 6.42, 27.06], [-0.15, 0.15, 26.19], [-9.31, 1.24, 25.22], [-9.31, 1.25, 23.25], [-9.29, 1.25, 21.27], [-1.43, 6.36, 20.36], [-0.13, 0.08, 19.51], [-0.67, 0.24, 17.63], [-5.2, 3.07, 27.06], [-3.94, 4.17, 26.19], [-2.69, 5.26, 25.22], [-2.68, 5.27, 23.25], [-2.69, 5.28, 21.26], [-5.21, 3.02, 20.3], [-3.95, 4.14, 19.36], [-3.82, 4.47, 17.29], [-4.25, 5.75, 27.06], [-2.99, 6.85, 26.19], [-1.74, 0.57, 25.22], [-1.73, 0.58, 23.25], [-1.75, 0.61, 21.27], [-4.27, 5.71, 20.31], [-3.01, 6.8, 19.37], [-3.11, 7.05, 17.22], [-3.3, 1.07, 27.06], [-2.05, 2.16, 26.19], [-0.79, 3.25, 25.22], [-0.79, 3.26, 23.25], [-0.78, 3.29, 21.25], [-3.32, 1.03, 20.3], [-2.06, 2.12, 19.34], [-1.94, 2.45, 17.17], [-8.04, 2.4, 27.06], [-6.78, 3.5, 26.19], [-5.53, 4.59, 25.22], [-5.52, 4.6, 23.25], [-5.52, 4.6, 21.25], [-8.05, 2.32, 20.3], [-6.81, 3.4, 19.35], [-6.91, 3.18, 17.27], [-7.09, 5.08, 27.06], [-5.83, 6.18, 26.19], [-4.58, 7.27, 25.22], [-4.57, 7.28, 23.25], [-4.57, 7.3, 21.25], [-7.11, 5.01, 20.3], [-5.86, 6.1, 19.36], [-6.06, 5.72, 17.3], [-6.14, 0.4, 27.06], [-4.89, 1.49, 26.19], [-3.63, 2.58, 25.22], [-3.63, 2.59, 23.25], [-3.62, 2.61, 21.25], [-6.15, 0.34, 20.27], [-4.88, 1.46, 19.31], [-4.66, 1.87, 17.23], [-9.93, 4.41, 27.06], [-8.67, 5.51, 26.19], [-7.42, 6.6, 25.22], [-7.41, 6.61, 23.25], [-7.38, 6.6, 21.25], [-9.94, 4.35, 20.29], [-8.69, 5.44, 19.34], [-8.87, 5.19, 17.18], [-8.98, 7.09, 27.06], [-7.73, 0.82, 26.19], [-6.47, 1.91, 25.22], [-6.47, 1.92, 23.25], [-6.45, 1.92, 21.24], [-8.96, 7.01, 20.33], [-7.74, 0.73, 19.34], [-7.83, 0.36, 17.17]], "relaxed_positions_A": [[-3.04, 7.36, 6.55], [-0.62, 2.18, 6.59], [-4.24, 4.52, 6.54], [-0.6, 5.2, 6.58], [-4.25, 2.85, 6.55], [-1.65, 0.95, 6.95], [-3.41, 5.88, 7.22], [-1.65, 6.42, 6.94], [-3.42, 1.47, 7.22], [-5.59, 3.69, 7.29], [-2.58, 3.68, 8.35], [-0.73, 7.36, 8.09], [-4.24, 7.36, 7.91], [-5.31, 3.68, 8.98], [-3.46, 6.09, 8.98], [-1.7, 1.24, 8.91], [-3.46, 1.27, 8.98], [-1.71, 6.12, 8.91], [-4.33, 4.92, 9.82], [-0.89, 2.39, 9.84], [-4.33, 2.44, 9.82], [-0.89, 4.97, 9.84], [-2.6, 7.36, 9.83], [-5.21, 0.0, 10.71], [-3.44, 3.68, 10.71], [-1.77, 3.68, 10.71], [-2.59, -0.0, 11.51], [-0.91, 2.45, 11.63], [-4.34, 4.89, 11.61], [-0.91, 4.91, 11.62], [-4.34, 2.47, 11.62], [-1.73, 1.27, 12.45], [-3.48, 6.08, 12.37], [-1.73, 6.09, 12.44], [-3.47, 1.27, 12.39], [-5.26, 3.69, 12.58], [-2.67, 3.71, 13.14], [-0.78, -0.0, 13.16], [-4.31, 7.34, 13.21], [-5.36, 3.67, 14.33], [-3.41, 6.07, 14.13], [-1.65, 1.05, 14.26], [-3.42, 1.22, 14.15], [-1.64, 6.29, 14.24], [-4.24, 4.96, 15.11], [-0.75, 2.21, 15.16], [-4.3, 2.33, 15.08], [-0.73, 5.13, 15.14], [-2.69, 7.32, 15.16], [-5.13, 7.35, 15.52], [-3.24, 3.54, 15.58], [-1.6, 3.69, 15.45], [-8.24, 7.36, 6.55], [-5.83, 2.18, 6.59], [-9.45, 4.52, 6.54], [-5.81, 5.2, 6.58], [-9.46, 2.85, 6.55], [-6.86, 0.95, 6.95], [-8.62, 5.88, 7.22], [-6.86, 6.42, 6.94], [-8.63, 1.47, 7.22], [-0.38, 3.69, 7.29], [-7.79, 3.68, 8.35], [-5.94, 7.36, 8.09], [-9.45, 7.36, 7.91], [-0.1, 3.68, 8.98], [-8.67, 6.09, 8.98], [-6.91, 1.24, 8.91], [-8.67, 1.27, 8.98], [-6.91, 6.12, 8.91], [-9.54, 4.92, 9.82], [-6.1, 2.39, 9.84], [-9.54, 2.44, 9.82], [-6.1, 4.97, 9.84], [-7.81, 7.36, 9.83], [0.0, 0.0, 10.71], [-8.65, 3.68, 10.71], [-6.98, 3.68, 10.71], [-7.78, 0.01, 11.5], [-6.11, 2.46, 11.62], [-9.55, 4.89, 11.61], [-6.12, 4.91, 11.62], [-9.55, 2.48, 11.61], [-6.92, 1.27, 12.42], [-8.68, 6.11, 12.34], [-6.93, 6.11, 12.42], [-8.67, 1.28, 12.36], [-0.05, 3.68, 12.57], [-7.9, 3.69, 13.15], [-5.98, 0.01, 13.16], [-9.51, 0.01, 13.17], [-0.14, 3.67, 14.32], [-8.58, 6.12, 14.1], [-6.84, 1.14, 14.21], [-8.6, 1.26, 14.12], [-6.83, 6.26, 14.19], [-9.45, 5.02, 15.05], [-5.98, 2.27, 15.2], [-9.49, 2.36, 15.09], [-5.93, 5.14, 15.15], [-7.8, 0.02, 15.11], [-10.19, 7.32, 15.47], [-8.48, 3.69, 15.66], [-6.84, 3.73, 15.4], [-0.38, 1.68, 27.08], [-9.53, 2.78, 26.22], [-8.28, 3.87, 25.24], [-8.27, 3.88, 23.27], [-8.27, 3.87, 21.27], [-0.38, 1.64, 20.37], [-9.55, 2.69, 19.37], [-9.46, 2.57, 17.28], [-2.27, 3.69, 27.08], [-1.01, 4.79, 26.22], [-10.17, 5.88, 25.24], [-10.17, 5.89, 23.27], [-10.15, 5.87, 21.31], [-2.28, 3.65, 20.32], [-1.03, 4.77, 19.38], [-1.06, 4.91, 17.28], [-1.33, 6.37, 27.08], [-0.07, 0.1, 26.22], [-9.23, 1.19, 25.24], [-9.22, 1.2, 23.27], [-9.2, 1.2, 21.3], [-1.34, 6.32, 20.38], [-0.02, 0.02, 19.56], [-0.58, 0.22, 17.67], [-5.11, 3.02, 27.08], [-3.85, 4.12, 26.22], [-2.6, 5.21, 25.24], [-2.59, 5.22, 23.27], [-2.61, 5.23, 21.28], [-5.12, 2.97, 20.31], [-3.86, 4.09, 19.36], [-3.79, 4.49, 17.29], [-4.17, 5.7, 27.08], [-2.91, 6.8, 26.22], [-1.65, 0.52, 25.24], [-1.65, 0.53, 23.27], [-1.66, 0.56, 21.3], [-4.18, 5.66, 20.32], [-2.92, 6.76, 19.37], [-3.02, 7.03, 17.22], [-3.22, 1.02, 27.08], [-1.96, 2.11, 26.22], [-0.71, 3.2, 25.24], [-0.7, 3.21, 23.27], [-0.7, 3.24, 21.28], [-3.23, 0.97, 20.32], [-1.96, 2.07, 19.35], [-1.8, 2.42, 17.2], [-7.95, 2.35, 27.08], [-6.69, 3.45, 26.22], [-5.44, 4.54, 25.24], [-5.43, 4.55, 23.27], [-5.44, 4.55, 21.27], [-7.96, 2.28, 20.33], [-6.73, 3.35, 19.36], [-6.79, 2.96, 17.31], [-7.01, 5.03, 27.08], [-5.75, 6.13, 26.22], [-4.49, 7.22, 25.24], [-4.49, 7.22, 23.27], [-4.49, 7.25, 21.27], [-7.01, 4.97, 20.31], [-5.78, 6.06, 19.34], [-6.1, 5.6, 17.3], [-6.06, 0.35, 27.08], [-4.8, 1.44, 26.22], [-3.55, 2.53, 25.24], [-3.54, 2.54, 23.27], [-3.54, 2.56, 21.27], [-6.07, 0.29, 20.29], [-4.79, 1.4, 19.32], [-4.47, 1.88, 17.28], [-9.85, 4.36, 27.08], [-8.59, 5.46, 26.22], [-7.33, 6.55, 25.24], [-7.33, 6.56, 23.27], [-7.28, 6.55, 21.28], [-9.85, 4.3, 20.32], [-8.61, 5.39, 19.35], [-8.83, 5.17, 17.23], [-8.9, 7.04, 27.08], [-7.64, 0.77, 26.22], [-6.39, 1.86, 25.24], [-6.38, 1.87, 23.27], [-6.37, 1.87, 21.27], [-8.87, 6.97, 20.37], [-7.67, 0.68, 19.35], [-7.84, 0.32, 17.19]], "largest_force_eV_per_A": 0.067}, "run_times": ["structure search with the learned potential PET-MAD and D3 (192 atoms): 547 s on 16 vCPUs (Intel Xeon).", "r²SCAN+rVV10 relaxation of a slab in our DFT code, 7 runs (88 to 192 atoms): 134 to 713 s each on 16 vCPUs (Intel Xeon).", "r²SCAN+rVV10 single point of a slab in our DFT code, 7 runs (88 to 192 atoms): 50 to 362 s each on 16 vCPUs (Intel Xeon)."]}